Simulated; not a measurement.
{"formula": "TlFe2S2", "space_group": "Cmcm", "property": "band gap", "method": {"name": "HSE06, without phonons or spin–orbit coupling, but for the values that name the coupling", "program": "dft", "known_error": "In our tests on 44 magnetic insulators of 3d metals, HSE06 missed the measured gap, mostly an edge of absorption, by 0.7 eV on average, and was usually too wide."}, "notes": ["Whether the gap is direct is judged in the zone of the magnetic cell, which is twice as large as the crystal's primitive cell and folds its bands.", "HSE06 can open a false gap in a magnetic chalcogenide, pnictide or intermetallic compound of V, Cr, Fe, Co or Ni that is really a metal, or make a real gap far too wide: in one of our tests three times the measured one.", "That is with the moments along c, and is only an estimate, since a magnet's band edges may be other states in the two methods.", "The remaining notes are on the crystal's structure and ground state.", "In square sheets of Fe in tetrahedra, r²SCAN gives moments that are too large, and often a gap. Real crystals with such sheets are mostly metals, with smaller moments or, as in FeSe and LiFeAs, no magnetic order.", "r²SCAN can choose the wrong magnetic order, or give one to a crystal that really has none.", "r²SCAN puts the magnetic metals Cr, Fe and Co too low in energy beside many of their compounds, so this crystal's energy above the hull may be too high."], "caution": "The crystal's structure or ground state is in some doubt; see the notes after the results.", "values": {"band_gap_eV": 1.28, "gap_type": "indirect, but nearly direct", "least_direct_gap_eV": 1.3, "band_gap_with_spin_orbit_eV": 1.23}, "structure": {"cell": {"a": 5.352, "b": 13.773, "c": 5.327}, "sites": [["Tl", "4c", 0, 0.2444, 0.25], ["Fe", "8e", 0.2325, 0, 0], ["S", "4c", 0, 0.5935, 0.25], ["S", "4c", 0, 0.8894, 0.25]], "relaxed_in": "r²SCAN", "starting_structure": "a calculated one from the Materials Project"}, "ground_state": {"method": "r²SCAN", "program": "dft", "energy_above_hull_meV_per_atom": 19, "band_gap_eV": 0.26, "band_gap_with_spin_orbit_eV": 0.21, "magnetic_order": "antiferromagnetic", "kind_of_order_is_decided_in_this_method": false}, "notes_on_the_results": {"notes": ["The gap with spin–orbit coupling is HSE06's, less the 0.05 eV that the coupling takes from the gap in r²SCAN on this structure.", "The coupling changes the ground state's gap, and its direct gaps on average, by so little that the bands are taken not to be inverted by it.", "The remaining notes are on the crystal's structure and ground state.", "The crystal's relaxation began in space group I4/mmm with 5 atoms in the primitive cell, and didn't keep that symmetry.", "The magnetic order is undecided, since the states that were compared may fill their orbitals differently.", "Against the structure on which the magnetic orders were first compared, the lowest one's relaxation strains the crystal by up to 2.0% and shifts atoms by up to 0.16 Å."]}, "run_times": {"this_property": ["HSE06 single point with band energies (20 atoms, 24 k-points, bands at 11 k-points, spin-polarised): 2.0 min on 16 vCPUs (AMD EPYC)."]}}